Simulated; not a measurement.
{"formula": "YIrGa4", "space_group": "Cmcm", "property": "plasma frequency and Fermi velocity", "method": {"name": "r²SCAN", "program": "The DFT code and BoltzTraP2 26.3.1", "known_error": "In our tests on 28 metals, its plasma frequencies missed the measured ones by 13% in the median and were mostly too high, most of all in the magnets Fe and FeSn, at 1.7 and 2.6 times the measured."}, "notes": ["BoltzTraP2 interpolated the bands from 201 irreducible k-points. The sums over the Fermi surface are at 300 K, without spin–orbit coupling. The plasma frequency is Drude's, unscreened. All electrons are taken to have one mean free path λ, which isn't calculated. Correlations that make electrons heavier are left out."], "structure": {"cell": {"a": 4.217, "b": 15.465, "c": 6.6}, "sites": [["Y", "4c", 0, 0.3754, 0.25], ["Ir", "4c", 0, 0.7199, 0.25], ["Ga", "4a", 0, 0, 0], ["Ga", "4c", 0, 0.5625, 0.25], ["Ga", "8f", 0, 0.1808, 0.0493]], "relaxed_in": "r²SCAN", "starting_structure": "a calculated one from the Open Quantum Materials Database"}, "values": {"plasma_frequency_eV": 4.66, "rms_fermi_velocity_1e5_m_per_s": 7.41, "resistivity_times_mean_free_path_1e-16_ohm_m2": 17.8, "lowest_plasma_frequency_eV": 3.43, "highest_plasma_frequency_eV": 5.82, "resistivity_times_mean_free_path_along_best_axis_1e-16_ohm_m2": 11.2, "resistivity_times_mean_free_path_along_worst_axis_1e-16_ohm_m2": 30.5}, "ground_state": {"method": "r²SCAN", "program": "dft", "energy_above_hull_meV_per_atom": 63, "magnetic_order": "none"}, "notes_on_the_results": {"notes": ["The plasma frequency is 5.82 eV along a, 4.41 along c and 3.43 along b, with a root mean square of 4.66. On their own k-mesh, these sums have 0.27 states per eV and atom at the Fermi level.", "The resistivity times λ is 11.2 × 10⁻¹⁶ Ω m² along a, 21.4 along c and 30.5 along b, with a harmonic mean of 17.8."]}, "run_times": {"this_property": ["r²SCAN single point with band energies, 3 runs (12 atoms, 240 k-points): from 7 s (bands at 201 k-points) to 20 s (bands at 320 k-points) on 16 vCPUs (AMD EPYC), summing to 39 s.", "BoltzTraP2, band interpolation and Boltzmann transport, 2 runs (12 atoms, 6 bands): 8 s (80 irreducible k-points) and 10 s (201 irreducible k-points) on 4 vCPUs (AMD EPYC).", "Together these used 12 vCPU-minutes."]}}